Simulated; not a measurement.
{"formula": "RhCu2Au", "space_group": "P4/mmm", "property": "band gap", "method": {"name": "HSE06, without phonons or spin–orbit coupling", "program": "dft", "known_error": "In our tests HSE06 closed several narrow gaps, of up to 0.3 eV, and an optical one of 0.75 eV. A zero can also be false where the real crystal has a lower symmetry."}, "notes": ["The remaining notes are on the crystal's structure and ground state.", "The magnetic orders were compared without spin–orbit coupling, which is strong on Rh, and can change which is lowest.", "r²SCAN can give a metal moments that are too large, or that the real one lacks, and can choose the wrong order."], "caution": "The crystal's structure or ground state is in some doubt; see the notes after the results.", "structure": {"cell": {"a": 2.766, "c": 7.144}, "sites": [["Rh", "1a", 0, 0, 0], ["Cu", "2h", 0.5, 0.5, 0.238], ["Au", "1b", 0, 0, 0.5]], "relaxed_in": "r²SCAN", "starting_structure": "a calculated one from the Alexandria database"}, "values": {"band_gap_eV": 0.0}, "ground_state": {"method": "r²SCAN", "program": "dft", "energy_above_hull_meV_per_atom": 74, "band_gap_eV": 0.0, "band_gap_with_spin_orbit_eV": 0.0, "magnetic_order": "antiferromagnetic", "kind_of_order_is_decided_in_this_method": false}, "notes_on_the_results": {"notes": ["The remaining notes are on the crystal's structure and ground state.", "The magnetic order is undecided, since the lowest states are too close to rank with confidence."]}, "run_times": {"this_property": ["HSE06 single point with band energies (8 atoms, 162 k-points, bands at 10 k-points, spin-polarised): 37 s on 16 vCPUs (AMD EPYC).", "HSE06 single point (8 atoms, 162 k-points, spin-polarised): 33 s on 16 vCPUs (AMD EPYC).", "Together these used 19 vCPU-minutes."]}}